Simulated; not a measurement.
{"formula": "Hf5N2", "space_group": "C2/c", "property": "surface energy and work function", "of": {"face": "(3 3 1)", "termination": "half a plane of Hf5N2, with Hf5N2 at 1.59 Å beneath it as cut"}, "method": {"name": "r²SCAN on a slab", "program": "dft", "known_error": "In our r²SCAN tests, work functions were 0.2 eV too low on average and up to 0.7 (37 faces of 16 crystals), and five elements' mean surface energies within 21% of measurement; compounds' are untested."}, "notes": ["The surface stress is rough: in our test on one face of a metal, it went from 0.8 to 1.9 N/m with the mesh and the thickness.", "The cut leaves half of one plane on each side, and a face that ends in a whole plane can have very different values.", "The cut breaks 44.3 Hf–Hf (3.09 to 3.38 Å) and 9.7 Hf–N (2.22 to 2.26 Å) bonds per nm², for the two new faces together.", "The slab is bare and stoichiometric. A learned potential (PET-OMat) chose its cut and starting positions, from which r²SCAN relaxed it. A reconstruction may have been missed, and no other thickness was tried.", "The values leave out spin–orbit coupling."], "values": {"surface_energy_J_per_m2": 2.42, "work_function_eV": 3.32, "tensile_surface_stress_averaged_over_directions_N_per_m": 2.0, "outer_atoms_move_out_from_slab_middle_A": {"Hf": {"least": -0.18, "greatest": -0.07}, "N": -0.15}}, "structure": {"cell": {"a": 14.201, "b": 5.502, "c": 6.095, "beta": 104.47}, "sites": [["Hf", "4e", 0, 0.0885, 0.25], ["Hf", "8f", 0.1024, 0.4258, 0.9634], ["Hf", "8f", 0.2027, 0.0749, 0.6394], ["N", "8f", 0.1507, 0.2478, 0.3018]], "relaxed_in": "r²SCAN", "starting_structure": "a calculated one from the Alexandria database", "slab": {"atoms": 98, "thickness_A": 11.2, "surface_cell": {"a": 7.61, "b": 19.1, "gamma": 83.2}}}, "ground_state": {"method": "r²SCAN", "program": "dft", "energy_above_hull_meV_per_atom": 24, "magnetic_order": "none"}, "notes_on_the_results": {"notes": ["Another cut of this face gives 2.33 J/m²."]}, "run_times": {"this_property": ["The learned potential PET-OMat, first guess at the structure, which DFT may not use (14 atoms): 11 s on 4 vCPUs (AMD EPYC).", "The learned potential PET-OMat, screening and relaxations of candidate slabs, 4 runs (at most 112 atoms): from 52 s (1 face) to 4.8 min (20 faces) on 16 vCPUs (AMD EPYC), summing to 7.8 min.", "r²SCAN relaxation in a fixed cell (28 atoms, 42 k-points, cell with vacuum, 5 steps): 91 s on 4 vCPUs (AMD EPYC 9R45).", "r²SCAN single point, 2 runs: 1.7 min (28 atoms, 90 k-points, cell with vacuum) and 2.5 min (14 atoms, 900 k-points) on 4 vCPUs (Intel Xeon).", "r²SCAN single point (28 atoms, 450 k-points): 2.4 min on 16 vCPUs (Intel Xeon).", "r²SCAN relaxation in a fixed cell, 4 runs (cell with vacuum): from 2.8 min (56 atoms, 24 k-points, 5 steps) to 12 min (98 atoms, 14 k-points, 7 steps) on 16 vCPUs (Intel Xeon), summing to 31 min.", "r²SCAN single point, 6 runs: from 75 s (14 atoms, 1,200 k-points) to 10 min (98 atoms, 24 k-points, cell with vacuum) on 16 vCPUs (Intel Xeon), summing to 35 min.", "Together these used 21 vCPU-hours.", "These runs were for 5 cuts of its faces together."]}}